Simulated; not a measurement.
{"formula": "Lu2ZnO4", "space_group": "C2/m", "property": "Seebeck coefficient against doping and temperature", "of": {"carriers": "electrons"}, "method": {"name": "Boltzmann equation at a constant relaxation time, on r²SCAN's bands with spin–orbit coupling", "program": "The DFT code and BoltzTraP2 26.3.1", "known_error": "In our only tests with gaps over 1 eV in r²SCAN, on three oxides and TiCoSb, whose gaps reach 2.2 eV, it fell short of all 14 measured coefficients, typically by a third. Our checks add no k-points between the lines that a note describes, so a value can occasionally be off by several times what they show, above all where many bands cross near an edge, as in a supercell."}, "notes": ["Each mass is that of one parabolic band with as many electrons and the same conductivity or Seebeck coefficient.", "The values without an axis are for grains of all orientations side by side. In so low a symmetry the axes are the conductivity's principal ones, which are found anew at each doping and temperature.", "While one sign of carrier conducts, the coefficient depends on how the relaxation time changes with energy, and not on its length. The second set of values has scattering in proportion to the density of states, which in doped crystals missed measurements by more, nearly always falling short, and sometimes had the wrong sign.", "The highest power factor is sought among the dopings of 10¹⁷ to 10²¹ per cm³ that give the coefficient the carriers' own sign, and leave the Fermi level within 0.5 eV of the gap.", "Doping only moves the Fermi level in the static crystal's bands, which is crude at 10²¹ per cm³. Phonon drag and polarons are left out, and whether the crystal can be so doped or so heated isn't calculated.", "The remaining notes are on the crystal's structure and ground state.", "The gap in r²SCAN is typically 20 to 30% too narrow, by our tests."], "caution": "Some of these results are doubtful; see the notes after them.", "values": {"net_doping_per_cm3": [1e+18, 1e+19, 1e+20, 1e+21], "seebeck_coefficient_microvolt_per_K": {"300 K": [-406, -216, -70, null], "600 K": [-498, -302, -128, null], "900 K": [-552, -355, -170, null]}, "seebeck_coefficient_with_scattering_by_density_of_states_microvolt_per_K": {"300 K": [-360, -172, -43, null], "600 K": [-447, -252, -85, null], "900 K": [-497, -301, -120, null]}, "seebeck_coefficient_by_axis_microvolt_per_K": {"best conducting": {"300 K": [-406, -215, -70, null], "600 K": [-497, -301, -127, null], "900 K": [-550, -353, -169, null]}, "second": {"300 K": [-406, -216, -71, null], "600 K": [-498, -303, -129, null], "900 K": [-554, -357, -174, null]}, "third": {"300 K": [-406, -216, -71, null], "600 K": [-498, -302, -127, null], "900 K": [-551, -354, -168, null]}}, "conductivity_over_relaxation_time_1e18_per_ohm_m_s": {"300 K": [0.054, 0.53, 5.0, null], "600 K": [0.051, 0.51, 4.8, null], "900 K": [0.048, 0.48, 4.5, null]}, "conductivity_over_relaxation_time_by_axis_1e18_per_ohm_m_s": {"best conducting": {"300 K": [0.056, 0.56, 5.2, null], "600 K": [0.053, 0.53, 5.0, null], "900 K": [0.05, 0.5, 4.7, null]}, "second": {"300 K": [0.054, 0.53, 5.0, null], "600 K": [0.051, 0.51, 4.8, null], "900 K": [0.048, 0.48, 4.6, null]}, "third": {"300 K": [0.051, 0.5, 4.7, null], "600 K": [0.048, 0.48, 4.5, null], "900 K": [0.045, 0.45, 4.3, null]}}, "fermi_level_above_the_conduction_band_bottom_eV": {"300 K": [-0.06, 0.01, 0.14, null], "600 K": [-0.17, -0.04, 0.13, null], "900 K": [-0.31, -0.12, 0.1, null]}, "conductivity_mass_in_electron_masses": {"300 K": [0.53, 0.53, 0.57, null], "600 K": [0.55, 0.56, 0.59, null], "900 K": [0.59, 0.59, 0.62, null]}, "seebeck_mass_in_electron_masses": {"300 K": [0.51, 0.51, 0.52, null], "600 K": [0.52, 0.52, 0.53, null], "900 K": [0.52, 0.52, 0.53, null]}, "highest_power_factor_over_relaxation_time_1e10_W_per_m_K2_s": {"300 K": 2.9, "600 K": 7.8, "900 K": 13}, "doping_at_that_power_factor_per_cm3": {"300 K": 3e+19, "600 K": 9e+19, "900 K": 1e+20}, "seebeck_coefficient_at_that_power_factor_microvolt_per_K": {"300 K": -132, "600 K": -138, "900 K": -146}, "gap_of_these_bands_eV": 3.18}, "structure": {"cell": {"a": 13.191, "b": 3.449, "c": 9.628, "beta": 121.97}, "sites": [["Lu", "4i", 0.1124, 0, 0.4523], ["Lu", "4i", 0.3426, 0, 0.1866], ["Zn", "4i", 0.3508, 0, 0.7909], ["O", "4i", 0.0823, 0, 0.654], ["O", "4i", 0.2536, 0, 0.3692], ["O", "4i", 0.3001, 0, 0.9357], ["O", "4i", 0.4573, 0, 0.721]], "relaxed_in": "r²SCAN", "starting_structure": "a guess, made by putting other elements into a structure that a learned potential had relaxed, and scaling its cell"}, "ground_state": {"method": "r²SCAN", "program": "dft", "energy_above_hull_meV_per_atom": 79, "magnetic_order": "none"}, "notes_on_the_results": {"notes": ["The bands have a gap of 3.18 eV, against a gap of 3.23 eV without spin–orbit coupling.", "Within 0.3 eV of their bottom, the conduction bands have minima at Γ (one valley).", "The sums count the calculated bands' states within 1.2 eV of the band edges, with BoltzTraP2's limit on the Fermi function's argument (fd._FD_XMAX) set to 60. For the second set, our script finds the mean squared velocity at each energy in bins of 0.005 meV, on up to eight randomly shifted k-meshes.", "BoltzTraP2 interpolated the bands from 847 k-points that symmetry leaves distinct, and misses further points near the edges by about 1 meV. The crystal's lattice planes lie up to 8.2 Å apart, so each k-point near a band edge was put on a line of 16 across the zone, at right angles to those planes. As a check, the sums were repeated with lines of half as many, and with a Fourier series that is smoother from one line to the next, each time with other random shifts. That changes the given tables of Seebeck coefficients and conductivities by 1% or less, with a coefficient's size taken as at least 86 μV/K and at most 500.", "A null Seebeck coefficient at one doping is where the Fermi level would lie over 0.5 eV beyond the gap, which wasn't calculated.", "The remaining notes are on the crystal's structure and ground state.", "The crystal's relaxation moved far from the starting structure."]}, "run_times": {"this_property": ["r²SCAN+SOC single point with band energies, 6 runs (14 atoms, 54 k-points): from 18 s (bands at 66 k-points) to 92 s (bands at 183 k-points) on 16 vCPUs, summing to 5.1 min.", "r²SCAN+SOC single point with band energies (14 atoms, 54 k-points, bands at 12 k-points): 14 s on 16 vCPUs (AMD EPYC).", "BoltzTraP2, band interpolation and Boltzmann transport, 3 runs (14 atoms, 20 bands): from 30 s (434 irreducible k-points) to 44 s (847 irreducible k-points) on 4 vCPUs (AMD EPYC), summing to 1.9 min.", "BoltzTraP2, band interpolation and search for valleys (14 atoms, 20 bands, 121 irreducible k-points): 6 s on 4 vCPUs (AMD EPYC).", "Together these used 93 vCPU-minutes."]}}